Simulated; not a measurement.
{"formula": "RaPbBr4", "space_group": "P4/mmm", "property": "spin–orbit splittings at the band edges", "method": {"name": "r²SCAN with spin–orbit coupling", "program": "dft", "known_error": "In our tests on 11 semiconductors with no atom heavier than tellurium, r²SCAN's split-off energies were typically 5% under the measured ones (in Carrier and Wei, arXiv:cond-mat/0403409), while its gaps are usually too narrow, and its spin splittings have had only one test against measurement (Sakano et al., arXiv:1205.3005)."}, "notes": ["The bands, and so the gap, were made self-consistent with spin–orbit coupling, with no atom moved.", "The crystal has an inversion, which with time reversal keeps every level twofold, so no band's spins are split.", "The ground state's gap with the coupling is from another run, whose band edges were sought in another way.", "The remaining notes are on the crystal's structure and ground state.", "Nearly all the compounds of Ra from which the hull is built are copies of like elements' compounds, so a missing competing phase is likelier than usual.", "Without spin–orbit coupling, the gap in r²SCAN+rVV10 of a halide of Tl or Pb is typically about 10% too narrow.", "With spin–orbit coupling a gap in r²SCAN+rVV10 is usually too narrow, so it needn't be nearer the real one than the gap without."], "values": {"r²SCAN_gap_without_the_coupling_eV": 3.0, "r²SCAN_gap_with_the_coupling_eV": 2.53, "valence_top_at": "Z", "conduction_bottom_at": "Z", "valence_spin_splitting_meV": 0, "valence_spin_splitting_coefficient_α_eV_Å": 0, "conduction_spin_splitting_meV": 0, "conduction_spin_splitting_coefficient_α_eV_Å": 0}, "structure": {"cell": {"a": 5.334, "c": 7.651}, "sites": [["Ra", "1a", 0, 0, 0], ["Pb", "1d", 0.5, 0.5, 0.5], ["Br", "4i", 0, 0.5, 0.2663]], "relaxed_in": "r²SCAN+rVV10", "starting_structure": "a guess, made by putting other elements into another crystal's structure, with its cell estimated from like compounds, by learned potentials and a fit to DFT's volumes"}, "ground_state": {"method": "r²SCAN+rVV10", "program": "dft", "energy_above_hull_meV_per_atom": 54, "magnetic_order": "none"}, "notes_on_the_results": {"notes": ["Without the coupling, neither edge is a threefold level that lies clear of the other bands, so no split-off energy is given."]}, "run_times": {"this_property": ["r²SCAN single point, 2 runs (6 atoms): 11 s (36 k-points) and 13 s (245 k-points) on 4 vCPUs (Intel Xeon).", "r²SCAN single point with band energies, 2 runs (6 atoms, 36 k-points): 8 s (bands at 16 k-points) and 11 s (bands at 41 k-points) on 4 vCPUs (Intel Xeon).", "r²SCAN+SOC single point with band energies (6 atoms, 36 k-points, with a search for the band edges over many further k-points): 44 s on 16 vCPUs (Intel Xeon).", "Together these used 15 vCPU-minutes."]}}